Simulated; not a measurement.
{"material": "amorphous SiO₂/largely crystalline HfO₂ with an oxide layer of 50% Ba and 50% Y", "family": "dipole layers between amorphous silica and largely crystalline hafnia", "design": {"dopant": "Y", "codopant": "Ba", "share": 50}, "added_cations_1e14_per_cm2": {"Ba": 3.63, "Y": 3.63}, "method": "Learned potentials made this structure. NEP89 quenched the two films, and PET-MAD relaxed them, and then, with every mass set to 25 u, melted the middle of the stack at 5000 K, held it at 3200 K for 4.5 ps, cooled it to 1400 K in 9 ps and then to 100 K, and relaxed it. r²SCAN at 500 eV (PAW, Γ point, dipole correction) then relaxed it for up to 12 steps, towards 0.12 eV/Å. Atoms tagged 0 stayed where the potentials put them, and those tagged 2 moved as one body. The undoped stacks' and crystalline oxides' values were calculated beforehand in the DFT code, with the same PAW files. A threshold shift is the vacuum step of a blank, which is the same stack with a layer of HfO₂, less this stack's.", "check_against_measurements": "This method missed its check: for six elements, differences between mean shifts were 0.32 V off, where 0.25 was allowed and predicting no change gives 0.44. That supports a large change's direction, and not its size. The other quantities are unchecked. No measured shift was compared for Ba. Measured with Y alone, in other stacks: −0.14 V for 0.1 nm of its oxide, and −0.22 V for 0.7 nm (Zheng et al., IEEE Transactions on Electron Devices, 2022).", "limits": "There is no silicon channel, gate metal or fixed charge, and the layer was put at the interface by hand. The potentials have no explicit long-range electrostatics. PET-MAD's energies favour large dipoles more than r²SCAN's do, so it probably exaggerates differences between layers. The slab's free faces can set its gap. The melt's height is fixed by an assumed volume for each oxide, which the added thickness mostly repeats.", "note": "This is one small glass. Its step scatters from glass to glass by 0.6 to 1.2 V, depending on the layer, so only the mean of many is a prediction. A state's shares are as the DFT code divides it among the atoms, and another division would give other shares.", "zero_of_the_shifts": "The blank only adds HfO₂ to HfO₂, which should shift nothing, yet its vacuum step lies 0.26 ± 0.05 V from that of the stack with no layer, for an unknown cause. So the zero of these shifts is unsure by about that much, and those from the blank were mostly more negative than the measured ones.", "threshold_shift_of_all_cells_V": {"mean": -1.091, "standard_error": 0.063, "cells": 128, "mean_from_the_stack_with_no_layer": -0.827}, "r2SCAN": {"vacuum_step_hafnia_less_silica_eV": -0.569, "slab_gap_eV": 4.426, "highest_filled_state_shares": {"O": 0.94, "Si": 0.0, "Hf": 0.04, "Y": 0.01, "Ba": 0.01}, "lowest_empty_state_shares": {"O": 0.65, "Si": 0.16, "Hf": 0.04, "Y": 0.1, "Ba": 0.05}, "threshold_shift_V": -1.058, "largest_force_left_eV_per_angstrom": 0.072, "dopants": {"Ba": {"effective_coordination_number": 5.03, "oxygen_bond_angstrom": 2.708, "share_of_its_oxygens_on_Si": 0.72, "share_of_its_oxygens_on_Hf": 0.39}, "Y": {"effective_coordination_number": 5.94, "oxygen_bond_angstrom": 2.292, "share_of_its_oxygens_on_Si": 0.39, "share_of_its_oxygens_on_Hf": 0.7}}, "Si_O_Si_bridges": 41, "oxygens_on_one_Si": 14, "O_O_bonds": 0}, "structure_from_the_learned_potentials": {"cell_angstrom": [10.5, 10.5, 30.0], "elements": "O O O Si O Si Si Si O O O O O O Si O Si Si O O O O O O Si O Si O O Si Si Si O Si O O O Si Si O O O O O O O O Si O O O Si O Si O O O O O O Si O Si O Si O Si O Si O Si O O O O O O O Hf O O O O O O Hf Hf Hf O Hf O Hf O O Hf O O O O O O O O O O Hf O O Hf O O O O Hf O Hf Hf O O O O Hf O Hf O O Hf O O O Hf Hf O O Hf Hf Hf Hf O Hf Hf O O Hf O O O Y O O O Y Ba O Y O O Ba Ba O Ba Y", "tags": "101000111111111001111000110001010101111100111011101011100000001001110000112112112122122211111222121211211222112211112222212112211111212222212221111111111111111111", "positions_angstrom": [[6.158, 9.615, 10.159], [4.009, 0.845, 5.974], [0.87, 4.093, 12.52], [4.506, 9.771, 6.089], [3.148, 3.468, 6.442], [2.521, 4.906, 7.038], [2.598, 6.103, 9.581], [9.135, 2.974, 9.462], [5.193, 9.97, 12.542], [6.507, 5.416, 10.165], [6.451, 4.274, 12.428], [0.637, 10.169, 13.951], [3.861, 6.239, 10.616], [7.73, 0.628, 17.252], [5.635, 3.452, 13.59], [4.399, 2.02, 8.334], [7.486, 9.611, 6.28], [3.97, 2.349, 9.89], [5.31, 1.969, 12.845], [2.589, 3.025, 10.417], [5.794, 7.473, 11.693], [7.993, 0.663, 6.139], [10.472, 0.589, 6.524], [8.596, 8.468, 5.866], [6.203, 9.032, 11.68], [6.653, 8.321, 15.14], [9.773, 7.464, 6.422], [3.448, 8.718, 5.378], [9.188, 4.302, 8.552], [4.292, 0.795, 12.294], [3.411, 1.947, 7.037], [7.949, 8.357, 14.174], [0.634, 7.739, 5.533], [1.217, 3.779, 10.996], [2.069, 1.305, 7.695], [2.621, 0.04, 15.586], [2.334, 6.822, 16.684], [9.99, 0.241, 14.962], [0.893, 6.329, 17.174], [7.873, 3.104, 10.506], [2.666, 6.396, 6.33], [0.243, 10.16, 8.919], [10.286, 8.235, 10.68], [5.207, 3.236, 10.386], [1.395, 5.28, 10.296], [9.349, 5.873, 6.349], [9.333, 1.613, 14.418], [2.276, 10.033, 14.098], [7.526, 9.154, 12.649], [8.902, 1.745, 8.418], [4.036, 0.951, 10.722], [9.834, 4.478, 7.063], [1.928, 7.564, 9.274], [6.54, 3.966, 10.838], [0.002, 2.904, 10.304], [1.863, 9.152, 7.218], [10.144, 7.732, 7.999], [6.03, 9.548, 5.508], [9.42, 3.087, 6.258], [0.948, 4.583, 7.212], [9.185, 1.55, 6.817], [3.348, 5.159, 8.395], [5.426, 6.587, 10.368], [7.209, 9.273, 7.843], [2.166, 7.961, 6.104], [6.89, 3.062, 14.56], [0.398, 8.452, 9.256], [8.829, 7.067, 13.93], [1.078, 0.036, 7.579], [4.611, 9.432, 7.687], [5.838, 8.989, 8.641], [5.655, 7.423, 9.03], [0.287, 4.906, 16.681], [0.765, 6.079, 18.835], [1.683, 4.286, 24.57], [8.692, 6.078, 18.84], [5.854, 7.806, 20.914], [4.122, 0.777, 24.62], [9.394, 0.508, 18.333], [8.403, 4.04, 20.226], [1.718, 2.539, 22.613], [5.975, 2.472, 19.038], [1.682, 0.786, 24.566], [6.935, 7.78, 24.57], [0.495, 0.753, 21.017], [5.56, 4.28, 23.096], [0.312, 4.282, 23.094], [8.228, 6.029, 24.194], [3.377, 5.607, 19.43], [7.208, 2.475, 20.594], [5.833, 9.649, 18.935], [1.872, 6.159, 20.556], [3.117, 9.739, 18.836], [4.125, 4.279, 24.62], [5.559, 0.778, 23.098], [9.373, 0.782, 24.622], [3.241, 2.735, 19.178], [1.72, 9.53, 22.612], [8.334, 7.741, 20.734], [9.376, 4.281, 24.62], [10.488, 0.246, 16.506], [0.471, 7.769, 20.902], [9.691, 2.533, 22.804], [2.651, 8.511, 13.797], [5.959, 5.972, 18.906], [8.226, 9.528, 24.196], [9.696, 9.534, 22.806], [4.443, 2.528, 22.807], [7.185, 9.462, 20.442], [0.896, 4.275, 20.897], [6.97, 6.031, 22.611], [9.694, 6.031, 22.801], [2.979, 0.819, 20.763], [4.773, 4.252, 19.013], [2.951, 7.884, 20.637], [9.627, 4.231, 18.509], [8.225, 2.53, 24.197], [4.445, 9.528, 22.804], [6.971, 9.525, 22.613], [6.934, 4.283, 24.567], [1.684, 7.779, 24.564], [4.466, 0.846, 19.341], [1.721, 6.027, 22.608], [9.748, 7.771, 19.203], [4.759, 0.933, 17.328], [4.445, 6.028, 22.804], [0.309, 0.784, 23.097], [5.817, 0.74, 20.986], [8.306, 0.868, 20.111], [5.849, 4.274, 20.949], [1.839, 9.63, 20.498], [1.566, 2.378, 20.416], [9.376, 7.779, 24.617], [8.455, 9.215, 18.742], [0.312, 7.78, 23.092], [5.563, 7.778, 23.097], [2.976, 6.028, 24.192], [2.975, 2.53, 24.195], [4.125, 7.778, 24.621], [7.259, 5.985, 20.406], [2.976, 9.527, 24.194], [6.968, 2.529, 22.614], [6.932, 0.779, 24.567], [5.97, 9.821, 16.748], [10.483, 7.678, 17.102], [8.427, 3.485, 17.245], [4.9, 3.98, 17.081], [7.324, 0.886, 13.727], [6.01, 0.61, 15.224], [8.726, 9.71, 14.732], [2.929, 0.696, 13.118], [1.924, 9.145, 17.072], [2.974, 2.635, 16.07], [0.118, 2.38, 18.856], [6.531, 2.454, 16.759], [4.532, 8.451, 16.915], [0.504, 9.585, 18.895], [0.645, 7.158, 12.575], [9.355, 4.263, 14.494], [4.364, 4.112, 14.225], [4.413, 6.806, 14.95], [4.517, 7.718, 19.094]]}, "structure_after_r2SCAN": {"cell_angstrom": [10.5, 10.5, 30.0], "elements": "O O O Si O Si Si Si O O O O O O Si O Si Si O O O O O O Si O Si O O Si Si Si O Si O O O Si Si O O O O O O O O Si O O O Si O Si O O O O O O Si O Si O Si O Si O Si O Si O O O O O O O Hf O O O O O O Hf Hf Hf O Hf O Hf O O Hf O O O O O O O O O O Hf O O Hf O O O O Hf O Hf Hf O O O O Hf O Hf O O Hf O O O Hf Hf O O Hf Hf Hf Hf O Hf Hf O O Hf O O O Y O O O Y Ba O Y O O Ba Ba O Ba Y", "tags": "101000111111111001111000110001010101111100111011101011100000001001110000112112112122122211111222121211211222112211112222212112211111212222212221111111111111111111", "positions_angstrom": [[6.228, 9.554, 10.155], [4.009, 0.845, 5.974], [0.992, 3.982, 12.5], [4.506, 9.771, 6.089], [3.148, 3.468, 6.442], [2.521, 4.906, 7.038], [2.601, 6.086, 9.579], [9.158, 2.969, 9.46], [5.329, 9.766, 12.519], [6.493, 5.32, 10.104], [6.488, 4.194, 12.443], [0.972, 9.872, 13.874], [3.871, 6.221, 10.604], [8.118, 0.096, 17.245], [5.875, 3.185, 13.594], [4.399, 2.02, 8.334], [7.486, 9.611, 6.28], [4.019, 2.26, 9.915], [5.612, 1.739, 12.77], [2.625, 2.927, 10.383], [5.888, 7.328, 11.658], [7.993, 0.663, 6.139], [10.472, 0.589, 6.524], [8.596, 8.468, 5.866], [6.333, 8.873, 11.637], [6.968, 7.952, 14.998], [9.773, 7.464, 6.422], [3.448, 8.718, 5.378], [9.188, 4.302, 8.552], [4.502, 0.631, 12.285], [3.411, 1.947, 7.037], [8.209, 8.059, 13.978], [0.634, 7.739, 5.533], [1.282, 3.698, 10.967], [2.069, 1.305, 7.695], [2.948, -0.353, 15.6], [2.804, 6.27, 16.62], [10.302, -0.13, 14.893], [1.364, 5.746, 17.085], [7.914, 3.07, 10.512], [2.666, 6.396, 6.33], [0.243, 10.16, 8.919], [10.29, 8.229, 10.698], [5.242, 3.148, 10.425], [1.432, 5.209, 10.278], [9.349, 5.873, 6.349], [9.656, 1.282, 14.429], [2.601, 9.748, 14.086], [7.698, 8.945, 12.534], [8.902, 1.745, 8.418], [4.12, 0.856, 10.737], [9.834, 4.478, 7.063], [1.911, 7.536, 9.285], [6.568, 3.904, 10.853], [0.04, 2.872, 10.268], [1.863, 9.152, 7.218], [10.144, 7.732, 7.999], [6.03, 9.548, 5.508], [9.42, 3.087, 6.258], [0.948, 4.583, 7.212], [9.185, 1.55, 6.817], [3.348, 5.159, 8.395], [5.445, 6.514, 10.322], [7.209, 9.273, 7.843], [2.166, 7.961, 6.104], [7.203, 2.786, 14.454], [0.382, 8.45, 9.273], [9.041, 6.755, 13.664], [1.078, 0.036, 7.579], [4.611, 9.432, 7.687], [5.838, 8.989, 8.641], [5.655, 7.423, 9.03], [0.818, 4.292, 16.6], [1.207, 5.502, 18.738], [2.14, 3.662, 24.473], [9.138, 5.477, 18.763], [6.3, 7.189, 20.8], [4.579, 0.153, 24.523], [9.811, -0.086, 18.262], [8.848, 3.419, 20.122], [2.176, 1.916, 22.516], [6.412, 1.876, 18.952], [2.139, 0.162, 24.469], [7.392, 7.157, 24.474], [0.94, 0.132, 20.908], [6.017, 3.656, 23.0], [0.769, 3.659, 22.997], [8.685, 5.405, 24.097], [3.811, 5.006, 19.336], [7.651, 1.865, 20.5], [6.267, 9.058, 18.816], [2.311, 5.557, 20.462], [3.553, 9.167, 18.741], [4.582, 3.655, 24.524], [6.017, 0.154, 23.001], [9.83, 0.158, 24.525], [3.67, 2.142, 19.102], [2.178, 8.907, 22.515], [8.784, 7.15, 20.64], [9.833, 3.657, 24.523], [10.81, -0.264, 16.418], [0.917, 7.152, 20.806], [10.148, 1.91, 22.707], [2.975, 8.235, 13.733], [6.409, 5.373, 18.815], [8.683, 8.905, 24.099], [10.153, 8.91, 22.71], [4.9, 1.905, 22.71], [7.614, 8.859, 20.338], [1.337, 3.664, 20.791], [7.427, 5.408, 22.514], [10.151, 5.408, 22.704], [3.429, 0.211, 20.683], [5.218, 3.661, 18.957], [3.397, 7.28, 20.503], [10.084, 3.646, 18.436], [8.682, 1.907, 24.1], [4.902, 8.904, 22.707], [7.428, 8.902, 22.516], [7.392, 3.659, 24.47], [2.141, 7.156, 24.467], [4.902, 0.256, 19.25], [2.178, 5.404, 22.511], [10.183, 7.178, 19.105], [5.171, 0.395, 17.229], [4.902, 5.405, 22.707], [0.766, 0.161, 23.0], [6.257, 0.125, 20.888], [8.748, 0.253, 20.058], [6.3, 3.667, 20.863], [2.285, 9.021, 20.39], [2.002, 1.764, 20.329], [9.833, 7.155, 24.52], [8.886, 8.616, 18.642], [0.769, 7.156, 22.995], [6.02, 7.154, 23.0], [3.433, 5.404, 24.096], [3.432, 1.907, 24.098], [4.582, 7.154, 24.524], [7.699, 5.396, 20.314], [3.433, 8.904, 24.098], [7.425, 1.906, 22.517], [7.389, 0.156, 24.47], [6.361, 9.348, 16.635], [10.908, 7.056, 16.965], [8.864, 3.002, 17.141], [5.326, 3.405, 17.037], [7.703, 0.648, 13.578], [6.523, 0.226, 15.137], [9.063, 9.352, 14.533], [3.198, 0.516, 13.197], [2.387, 8.581, 16.965], [3.233, 2.24, 16.162], [0.547, 1.781, 18.76], [6.962, 1.95, 16.665], [4.912, 7.96, 16.788], [0.946, 8.966, 18.779], [0.852, 7.041, 12.502], [9.65, 3.996, 14.512], [4.582, 3.726, 14.292], [4.738, 6.439, 14.732], [4.952, 7.119, 18.954]]}, "run_times": ["melt and quench of 2 cells with the learned potential PET-MAD, 64 runs (162 atoms): 2,029 to 4,530 s each on 4 vCPUs (AMD EPYC, Intel Xeon).", "r²SCAN relaxation, 128 runs (162 atoms): 105 to 1,453 s each on 16 vCPUs (AMD EPYC, Intel Xeon).", "HSE06 single point, 4 runs (162 atoms): 361 to 460 s each on 16 vCPUs (AMD EPYC)."]}